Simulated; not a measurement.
{"formula": "Ti2Zn2GaAl", "space_group": "P-6m2", "property": "relaxed structure and formation energy", "method": {"name": "r²SCAN", "program": "dft", "known_error": "On alloys and other crystals with few anions or none in our tests, it missed measured formation enthalpies by 0.05 eV per atom and volumes by 1.5% on average. Its competing phases and elements may have used any of our builds. Put on one zero, their energies agreed within 0.13 meV per atom in nine of ten, but about one magnetic run in fifty ended in another state."}, "notes": ["A learned potential took the relaxation's first steps, and DFT finished it. No distortion of lower symmetry was looked for, except any that an order of spins or orbitals brings, so the crystal may be unstable against one.", "The hull is built from a list of measured and predicted phases of these elements, in the same method. Most of those were relaxed by a learned potential and then loosely by DFT, which in a few left the potential's cell as it was.", "In our tests the cohesive energies of 22 transition metals missed by 0.4 eV per atom on average, and a compound carries its elements' errors in proportion.", "The states at the Fermi level are averaged over about 0.1 eV.", "A label such as Zn1 counts that element's sites, in the structure's order.", "Our list of phases has no other structure of this formula, so none was compared."], "values": {"formation_energy_eV_per_atom": -0.37, "energy_above_hull_meV_per_atom": 43, "cohesive_energy_eV_per_atom": 3.49, "band_gap_eV": 0.0, "states_at_fermi_level_per_eV_per_atom": 0.35, "unenhanced_sommerfeld_coefficient_mJ_per_K2_per_mol_of_atoms": 0.82, "density_g_per_cm3": 5.89, "volume_Å3_per_atom": 15.19, "magnetic_order": "none", "dimensions_of_bonding": 3, "is_polar": false, "nearest_neighbours_Å": {"Zn–Al": 2.44, "Zn–Ga": 2.44, "Ti–Zn": 2.84}, "neighbours": {"Ti": "6 Zn (3 at 2.84 and 3 at 2.86 Å), 3 Al at 2.84 Å, 3 Ga at 2.86 Å and 2 Ti at 2.91 and 2.97 Å", "Zn1": "3 Al at 2.44 Å, 6 Ti at 2.84 Å and 2 Ga at 2.94 Å", "Zn2": "3 Ga at 2.44 Å, 6 Ti at 2.86 Å and 2 Al at 2.94 Å", "Ga": "5 Zn (3 at 2.44 and 2 at 2.94 Å) and 6 Ti at 2.86 Å", "Al": "5 Zn (3 at 2.44 and 2 at 2.94 Å) and 6 Ti at 2.84 Å"}, "shortest_distances_of_other_pairs_Å": {"Zn–Zn": 3.82, "Ga–Al": 3.82}, "lowest_mixture_of_other_formulas": [{"formula": "Ti2Zn3Al3", "space_group": "Pmmm", "share_of_atoms": 0.444, "formation_energy_eV_per_atom": -0.397, "structure_is_from": "OQMD"}, {"formula": "TiZn2Ga", "space_group": "P4/mmm", "share_of_atoms": 0.333, "formation_energy_eV_per_atom": -0.374, "structure_is_by_analogy": true}, {"formula": "Ti5Ga3", "space_group": "I4/mcm", "share_of_atoms": 0.222, "formation_energy_eV_per_atom": -0.507, "structure_is_from": "the Materials Project"}], "energy_above_that_mixture_meV_per_atom": 43}, "structure": {"cell": {"a": 4.231, "c": 5.879}, "sites": [["Ti", "2g", 0, 0, 0.2473], ["Zn", "1c", "1/3", "2/3", 0], ["Zn", "1f", "2/3", "1/3", 0.5], ["Ga", "1d", "1/3", "2/3", 0.5], ["Al", "1e", "2/3", "1/3", 0]], "relaxed_in": "r²SCAN", "before_relaxation": {"source": "a calculated one from the Open Quantum Materials Database", "space_group": "P-6m2", "cell": {"a": 4.26, "c": 5.896}, "sites": [["Ti", "2g", 0, 0, 0.2476], ["Zn", "1c", "1/3", "2/3", 0], ["Zn", "1f", "2/3", "1/3", 0.5], ["Ga", "1d", "1/3", "2/3", 0.5], ["Al", "1e", "2/3", "1/3", 0]]}}, "notes_on_the_results": {"notes": ["The formation energy is relative to ω-Ti (lower in r²SCAN than its usual form), hcp Zn, α-Ga and fcc Al.", "No lower state came from starting with parallel or opposed spins."]}, "run_times": {"relaxation_and_ground_state": ["The learned potential PET-MAD, first guess at the structure, which DFT may not use (6 atoms): 11 s on 4 vCPUs (AMD EPYC).", "r²SCAN single point, 10 runs: from 7 s (6 atoms, 144 k-points, spin-polarised) to 16 s (12 atoms, 243 k-points, spin-polarised, light settings) on 4 vCPUs, summing to 1.9 min.", "r²SCAN single point, 2 runs (12 atoms, 300 k-points, spin-polarised, light settings): 13 to 14 s each on 16 vCPUs (AMD EPYC).", "r²SCAN relaxation (6 atoms, 567 k-points, 5 steps): 13 s on 4 vCPUs (AMD EPYC).", "r²SCAN single point with band energies (6 atoms, 567 k-points, bands at 198 k-points): 16 s on 4 vCPUs (Intel Xeon).", "Together these used 18 vCPU-minutes."]}}